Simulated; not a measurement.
{"formula": "Cs2InGaBr6", "space_group": "Fm-3m", "property": "Bader charges", "method": {"name": "r²SCAN+rVV10, with Bader's analysis of the density", "program": "our DFT code", "known_error": "In our tests on over 100 crystals, our DFT code's and VASP's mean charges of an element differed by 0.01 e in the median, and by about 0.3 e at most, in perchlorates, where our DFT code's match a calculation with all the electrons."}, "notes": ["A Bader charge is not an oxidation state: in a salt it's usually smaller, and in an alloy it also counts how the atoms share the space.", "Our own script averages the atoms' charges, and gives any maximum of the density on a bond between two like atoms of a non-metal or metalloid to those atoms."], "caution": "The crystal's structure or ground state is in some doubt; see the notes after the results.", "values": {"mean_charges_e": {"Cs": 0.87, "In": 1.46, "Ga": 0.74, "Br": -0.66}, "mean_basin_volumes_Å3": {"Cs": 40.5, "In": 15.4, "Ga": 19.4, "Br": 38.5}}, "structure": {"cell": {"a": 11.157}, "sites": [["Cs", "8c", 0.25, 0.25, 0.25], ["In", "4a", 0, 0, 0], ["Ga", "4b", 0.5, 0.5, 0.5], ["Br", "24e", 0.2412, 0, 0]], "relaxed_in": "r²SCAN+rVV10", "starting_structure": "a calculated one from the Open Quantum Materials Database"}, "ground_state": {"method": "r²SCAN+rVV10", "program": "our DFT code", "energy_above_hull_meV_per_atom": 44, "magnetic_order": "none"}, "notes_on_the_results": {"notes": ["The remaining notes are on the crystal's structure and ground state.", "The crystal's relaxation began in space group P2_1/c with 20 atoms in the primitive cell, and ended within 0.03 Å of the higher symmetry of space group Fm-3m.", "At its size, the gap in r²SCAN+rVV10 is typically 20 to 40% too narrow, by our tests, and can be under half the real one."]}, "run_times": {"this_property": ["Our DFT code, r²SCAN+rVV10 single point with Bader charges (10 atoms, 5×5×5 k-mesh): 21 s on 4 vCPUs (Intel Xeon)."]}}